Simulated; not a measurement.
{"series": "dissociative adsorption, as the site changes (reaction: BCl₃(g) → BCl₂* + Cl*; crystal: Si; face: (001)-2×1; cover of the other sites: H; site's atoms: Si and Ge)", "what_changes": "the site", "about": "These values are gathered from the members' own records, and the series may have further members that aren't given here. A pair of members is compared in the methods that have both. The methods disagree on it if two put it in opposite orders, each by more than any stated margin, and it's otherwise too close to tell if one is within that margin. Signs are counted likewise. A percentage is null where the mean size is within the margin. Agreement between methods doesn't show that they're right.", "quantities": [{"quantity": "the largest rise on the whole way from the reactants to the products, any desorption included, in eV", "methods_and_checks": ["Plane-wave PAW DFT on slabs in the DFT code, with no zero-point terms. A learned potential proposed the structures, r²SCAN+rVV10 converged them, and any other method is a single point on those. This sort of step missed our check against measurements. Against 3 measured activation energies of hydrides' and HCl's sticking on Si(001) and Ge(001), with zero-point terms added and the lowest of our mechanisms for each, r²SCAN+rVV10 was off by 0.33 eV on average (98% of their mean size), and too low in each. On the same structures the error was 0.26 eV (77%) in HSE06-D3(BJ), 0.21 eV (62%) in rev-vdW-DF2, 0.19 eV (57%) in RPBE. An apparent activation energy of sticking is only a rough measure of the saddle's energy from the gas. RPBE has no dispersion term, so can put a state that dispersion binds, as it does a large adsorbed molecule, far too high. The methods' agreement is therefore also counted without it."], "members": [{"member": "at neighbouring atoms of two dimers in one row (bare Si and bare Ge)", "note": "No saddle was found.", "r²SCAN+rVV10": 0.0}, {"member": "at the two atoms of one dimer (bare Si and bare Ge)", "note": "No saddle was found. DFT also found a path with no barrier, whose end or products lie higher.", "r²SCAN+rVV10": 0.0}]}, {"quantity": "the reaction energy, in eV", "methods_and_checks": ["Plane-wave PAW DFT on slabs in the DFT code, with no zero-point terms. A learned potential proposed the structures, r²SCAN+rVV10 converged them, and any other method is a single point on those. This sort of step missed our check against measurements. Against 3 measured activation energies of hydrides' and HCl's sticking on Si(001) and Ge(001), with zero-point terms added and the lowest of our mechanisms for each, r²SCAN+rVV10 was off by 0.33 eV on average (98% of their mean size), and too low in each. On the same structures the error was 0.26 eV (77%) in HSE06-D3(BJ), 0.21 eV (62%) in rev-vdW-DF2, 0.19 eV (57%) in RPBE. An apparent activation energy of sticking is only a rough measure of the saddle's energy from the gas. RPBE has no dispersion term, so can put a state that dispersion binds, as it does a large adsorbed molecule, far too high. The methods' agreement is therefore also counted without it."], "members": [{"member": "at neighbouring atoms of two dimers in one row (bare Si and bare Ge)", "r²SCAN+rVV10": -2.29, "HSE06-D3(BJ)": -2.44, "rev-vdW-DF2": -2.22, "RPBE": -1.55}, {"member": "at the two atoms of one dimer (bare Si and bare Ge)", "r²SCAN+rVV10": -2.09, "HSE06-D3(BJ)": -2.19, "rev-vdW-DF2": -1.82, "RPBE": -1.19, "ωB97M-V": -2.26}], "agreement": {"margin": 0.03, "all methods but RPBE": {"on_each_member's_sign": {"agree": 2, "disagree": 0}, "on_each_pair's_order": {"agree": 1, "disagree": 0}}, "all methods": {"on_each_member's_sign": {"agree": 2, "disagree": 0}, "on_each_pair's_order": {"agree": 1, "disagree": 0}}, "HSE06-D3(BJ) against r²SCAN+rVV10": {"on_each_member's_sign": {"agree": 2, "disagree": 0}, "on_each_pair's_order": {"agree": 1, "disagree": 0}, "mean_difference": -0.125, "mean_absolute_difference_as_percent_of_the_mean_size": 5.7, "mean_absolute_difference_in_changes_between_members_as_percent_of_their_mean_size": 25.0}, "rev-vdW-DF2 against r²SCAN+rVV10": {"on_each_member's_sign": {"agree": 2, "disagree": 0}, "on_each_pair's_order": {"agree": 1, "disagree": 0}, "mean_difference": 0.17, "mean_absolute_difference_as_percent_of_the_mean_size": 7.8, "mean_absolute_difference_in_changes_between_members_as_percent_of_their_mean_size": 100.0}, "RPBE against r²SCAN+rVV10": {"on_each_member's_sign": {"agree": 2, "disagree": 0}, "on_each_pair's_order": {"agree": 1, "disagree": 0}, "mean_difference": 0.82, "mean_absolute_difference_as_percent_of_the_mean_size": 37.4, "mean_absolute_difference_in_changes_between_members_as_percent_of_their_mean_size": 80.0}}}]}